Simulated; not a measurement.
{"formula": "AgIn2AsS2", "space_group": "I-4m2", "property": "point defect", "of": {"defect": "F on S's site"}, "method": {"name": "HSE06 supercell at one k-point, with the atoms held where r²SCAN+rVV10 left them after a search in PBEsol, and corrected for its size", "program": "VASP 6.6.1, with our DFT code for the band gap and the permittivities, and pydefect 0.10.1 for the correction"}, "notes": ["Charges from +1 to −1 were calculated, in a supercell of 54 atoms whose images lie 12.5 Å apart. There, at one mean-value k-point, away from Γ, VASP relaxed eleven defect structures with PBEsol, and then, with r²SCAN+rVV10, the best at each charge that the defect held. A relaxation stops, often at its first step in the second functional, once it is predicted to gain under 4 meV more in the first or 8 meV in the second, and that gain is counted. One that runs out of steps may have up to 50 meV left. The size correction (after Kumagai and Oba) uses a static permittivity of 9.9 to 12.2 by axis, from our DFT code's perturbation theory with r²SCAN. That functional gives this crystal a direct gap of only 0.28 eV, so the permittivity is a rough one, from a coarse k-mesh that avoids the points of high symmetry.", "A shallow level's depth isn't the hybrid's own, since the model takes its mass and permittivity from the study in r²SCAN.", "The remaining notes are on the crystal's structure and ground state.", "r²SCAN+rVV10 puts Cu's and Ag's filled d levels too high, so such a compound's gap is typically 0.6 to 1.1 eV too narrow, and can close."], "caution": "Some of these results are doubtful; see the notes after them.", "values": {"host_band_gap_eV": 0.8, "stable_charges": [1, 0], "transition_levels": [{"charges": "+1/0", "above_valence_band_eV": 0.8, "below_conduction_band_eV": 0.0, "kind": "shallow donor"}]}, "structure": {"cell": {"a": 4.153, "c": 17.762}, "sites": [["Ag", "2a", 0, 0, 0], ["In", "4e", 0, 0, 0.3378], ["As", "2c", 0, 0.5, 0.25], ["S", "4f", 0, 0.5, 0.5826]], "relaxed_in": "r²SCAN+rVV10", "starting_structure": "a calculated one, made by putting other elements into a structure from the Materials Project or the Crystallography Open Database and relaxing it with the learned potential PET-OMat"}, "ground_state": {"method": "r²SCAN+rVV10", "program": "our DFT code", "energy_above_hull_meV_per_atom": 54, "magnetic_order": "none"}, "notes_on_the_results": {"notes": ["VASP then ran HSE06 on three of the defect's structures and on the perfect cell, with the atoms held. Those are the states that were stable in r²SCAN or might become so, and the hybrid hasn't tested any other charge. The valence-band top is the perfect cell's highest level, moved by r²SCAN's step from its k-point to the true top, and the gap of 0.8 eV is HSE06's by our DFT code.", "As the Fermi level rises through the gap, the defect's charge goes from +1 to 0. (+1/0) is shallow: no deeper state of its electron was found, and a hydrogen-like model with a calculated band mass of 0.094 free-electron masses binds it by under 0.01 eV. No negative state was found to be stable in the gap (though the crossing (+1/−1) lies only 0.33 eV inside the conduction band).", "Counting from the valence-band top, the study from r²SCAN+rVV10's energies, in the same gap, has (+1/0) shallow, under 0.01 eV from the conduction-band bottom by a hydrogen-like model.", "At a charge of +1, it has 2 In at 2.21 Å, where S had 2 In at 2.51 Å and 2 Ag at 2.54 Å (of which 2 Ag are now 3.50 to 3.77 Å away), and lies 0.8 Å off the site.", "With so narrow a gap in r²SCAN the bands are far from parabolic, so the band mass is rough, and so is a shallow level's depth. Only the nearest neighbours are listed, so longer bonds may be left out."], "on_the_method": {"known_error": "Twenty donors' levels were 0.13 eV from measured ones on average, but the eight deeper than 0.1 eV were 0.3 off and the worst 1.2."}}, "run_times": {"this_property": ["Our DFT code, r²SCAN single point, 2 runs (6 atoms): 6 s (64 k-points) and 10 s (243 k-points) on 4 vCPUs (Intel Xeon).", "Our DFT code, r²SCAN single point with band energies, 3 runs (6 atoms, 144 k-points): from 9 s (bands at 3 k-points) to 32 s (bands at 87 k-points) on 4 vCPUs, summing to 57 s.", "Our DFT code, HSE06 single point, 2 runs (6 atoms, 147 k-points): 35 to 60 s each on 16 vCPUs (AMD EPYC).", "Our DFT code, HSE06 single point with band energies (6 atoms, 147 k-points, bands at 3 k-points): 84 s on 16 vCPUs (AMD EPYC).", "Our DFT code, r²SCAN single point with band energies (6 atoms, 147 k-points, bands at 4 k-points): 7 s on 4 vCPUs (AMD EPYC).", "Our DFT code, r²SCAN DFPT permittivity and Born charges with their ground state (6 atoms, 64 k-points): 3.4 min on 4 vCPUs (AMD EPYC).", "Our DFT code, r²SCAN DFPT Γ-point phonons with their ground state (6 atoms, 64 k-points): 12 min on 4 vCPUs (AMD EPYC).", "pydefect, finite-size charge corrections, 12 runs: 2 to 3 s each on 4 vCPUs (AMD EPYC), summing to 32 s.", "Its runs, timed or not, include those on the perfect crystal, and the semilocal search for the defect's structures."]}}